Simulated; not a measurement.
{"formula": "CaH2P2O7", "space_group": "C2/c", "property": "point defect", "of": {"defect": "interstitial H"}, "method": {"name": "HSE06 supercell at one k-point, with the atoms held where r²SCAN left them after a search in PBEsol, and corrected for its size", "program": "VASP 6.6.1, with our DFT code for the band gap and the permittivities, and pydefect 0.10.1 for the correction", "known_error": "Hydrogen's levels were 0.09 eV from measured ones on average in eight semiconductors, though in wide gaps it came out deep where a shallow state is also seen."}, "notes": ["Only its likeliest places were calculated, so a lower one may have been missed. Only the nearest neighbours are listed, so longer bonds may be left out.", "The remaining notes are on the crystal's structure and ground state.", "The gap in r²SCAN is typically 20 to 30% too narrow, by our tests."], "caution": "Some of these results are doubtful; see the notes after them.", "values": {"host_band_gap_eV": 7.7, "stable_charges": [1, -1], "transition_levels": [{"charges": "+1/-1", "above_valence_band_eV": 4.45, "below_conduction_band_eV": 3.25}]}, "structure": {"cell": {"a": 7.355, "b": 8.094, "c": 9.81, "beta": 100.97}, "sites": [["Ca", "4a", 0, 0, 0], ["H", "8f", 0.2138, 0.293, 0.1509], ["P", "8f", 0.1643, 0.3849, 0.6907], ["O", "4e", 0, 0.5252, 0.25], ["O", "8f", 0.0918, 0.24, 0.6049], ["O", "8f", 0.1949, 0.1728, 0.174], ["O", "8f", 0.2433, 0.0206, 0.8755]], "relaxed_in": "r²SCAN", "starting_structure": "a calculated one from the Materials Project"}, "ground_state": {"method": "r²SCAN", "program": "our DFT code", "energy_above_hull_meV_per_atom": 0, "magnetic_order": "none"}, "notes_on_the_results": {"notes": ["Charges from +1 to −1 were calculated, in a supercell of 96 atoms whose images lie 10.9 Å apart. There, at one mean-value k-point, away from Γ, VASP relaxed about 14 defect structures with PBEsol, and then, with r²SCAN, the best at each charge that the defect held. A relaxation stops, often at its first step in the second functional, once it is predicted to gain under 4 meV more in the first or 8 meV in the second, and that gain is counted. One that runs out of steps may have up to 50 meV left. The size correction (after Kumagai and Oba) uses a static permittivity of 5.0 to 7.0 by axis.", "VASP then ran HSE06 on three of the defect's structures and on the perfect cell, with the atoms held. Those are the states that were stable in r²SCAN or might become so, and the hybrid hasn't tested any other charge. The valence-band top is the perfect cell's highest level, moved by r²SCAN's step from its k-point to the true top, and the gap of 7.7 eV is HSE06's by our DFT code.", "As the Fermi level rises through the gap, the defect's charge goes from +1 to −1. (+1/−1) lies 4.45 eV above the valence-band top and 3.25 eV below the conduction-band bottom. It takes more than one electron at once (negative U), and there the charge 0 lies 1.45 eV higher.", "Counting from the valence-band top, the study from r²SCAN's energies, in the same gap, has (+1/−1) at 4.30 eV.", "At a charge of +1, it has 1 O at 1.07 Å. At a charge of −1, it has 1 H at 0.77 Å, and one H atom has moved 1.7 Å towards it.", "HSE06 often makes so wide a gap too narrow, by a few tenths of an eV or, in the widest, by over 2 eV, so levels may lie further from one edge or both than is given, and one just inside the true gap may be missed.", "At −1 the search also started from H₂, which this H may form by taking one of the host's protons. Where that left a charge with several likely forms, r²SCAN relaxed each, and chose among them. A lower form that none of the starts leads to isn't ruled out."]}, "run_times": {"this_property": ["Our DFT code, r²SCAN single point (24 atoms, 30 k-points): 14 s on 4 vCPUs (AMD EPYC).", "Our DFT code, HSE06 single point with band energies (24 atoms, 18 k-points, bands at 1 k-point): 42 s on 16 vCPUs (AMD EPYC).", "Our DFT code, r²SCAN single point with band energies (24 atoms, 75 k-points, bands at 4 k-points): 4 s on 16 vCPUs (AMD EPYC).", "Our DFT code, r²SCAN DFPT Γ-point phonons, permittivity and Born charges with their ground state (24 atoms, 30 k-points, further k-points of its own for the field's response): 35 s on 16 vCPUs (AMD EPYC).", "pydefect, finite-size charge corrections, 16 runs: 2 to 4 s each on 4 vCPUs, summing to 41 s.", "Its runs, timed or not, include those on the perfect crystal, and the semilocal search for the defect's structures."]}}